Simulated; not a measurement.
{"formula": "Cu4BrCl5", "space_group": "Pmmn", "property": "electric field gradients and quadrupole couplings", "method": {"name": "r²SCAN+U (U = 3 eV on Cu)", "program": "dft", "known_error": "In our tests on 74 crystals, none a known magnet or with a U, 83 quadrupole couplings lay typically 10% from the measured ones, but small ones can be far off, and in four salts with nearly degenerate d orbitals Fe's Mössbauer splittings were mostly 1.6 to 3 times too large."}, "notes": ["The gradients are for atoms at rest. Vzz is the tensor's principal value of largest size. A coupling is the size of eQVzz/h, for the isotope's tabulated quadrupole moment Q (Stone, IAEA, INDC(NDS)-0833, 2021). A site's number counts its element's sites in the structure's order.", "The gradients are those of the magnetic state, whose order, uneven filling of the orbitals or slight distortion can give a site a gradient or an asymmetry that the structure's symmetry forbids. Where it makes a site's atoms differ, the largest is given. An NQR line leaves out the hyperfine field of that order, which would split it.", "The remaining notes are on the crystal's structure and ground state.", "In our tests on five chlorides and bromides, the gap in r²SCAN with a U was up to 1.5 eV too narrow.", "r²SCAN+U can choose the wrong magnetic order, or give one to a crystal that really has none."], "caution": "The crystal's structure or ground state is in some doubt; see the notes after the results.", "values": {"sites": {"Cu1": {"Vzz_1e21_V_per_m2": -9.57, "asymmetry": 0.1, "Vzz_axis": "at 87° to its shortest bond (to Cl)", "isotope": "63Cu", "quadrupole_coupling_size_MHz": 50.9, "highest_NQR_line_MHz": 25.5}, "Cu2": {"Vzz_1e21_V_per_m2": 3.34, "asymmetry": 0.37, "Vzz_axis": "towards a neighbouring Br", "isotope": "63Cu", "quadrupole_coupling_size_MHz": 17.8, "highest_NQR_line_MHz": 9.1}, "Br": {"Vzz_1e21_V_per_m2": -12.9, "asymmetry": 0.35, "isotope": "79Br", "quadrupole_coupling_size_MHz": 96.2, "highest_NQR_line_MHz": 49.1}, "Cl1": {"Vzz_1e21_V_per_m2": -7.81, "asymmetry": 0.33, "isotope": "35Cl", "quadrupole_coupling_size_MHz": 15.4, "highest_NQR_line_MHz": 7.86}, "Cl2": {"Vzz_1e21_V_per_m2": -14.5, "asymmetry": 0.18, "isotope": "35Cl", "quadrupole_coupling_size_MHz": 28.6, "highest_NQR_line_MHz": 14.4}}}, "structure": {"origin_choice": 2, "cell": {"a": 6.985, "b": 10.342, "c": 5.874}, "sites": [["Cu", "4e", 0.25, 0.0093, 0.0086], ["Cu", "4f", 0.5217, 0.25, 0.5198], ["Br", "2a", 0.25, 0.25, 0.2699], ["Cl", "2b", 0.25, 0.75, 0.7474], ["Cl", "8g", 0.0015, 0.5776, 0.2263]], "relaxed_in": "r²SCAN+U (U = 3 eV on Cu)", "starting_structure": "a calculated one from the Alexandria database"}, "ground_state": {"method": "r²SCAN+U", "program": "dft", "energy_above_hull_meV_per_atom": 28, "magnetic_order": "ferromagnetic", "kind_of_order_is_decided_in_this_method": false}, "notes_on_the_results": {"notes": ["By Löwdin's projections, Cu1's d orbitals hold 9.56 electrons, and dxy + dx²−y² − (dxz + dyz)/2 − dz² is −0.40, with z along the axis of Vzz; Cu2's d orbitals hold 9.78 electrons, and dxy + dx²−y² − (dxz + dyz)/2 − dz² is +0.05, with z along the axis of Vzz. These counts move charge from anions to cations, so they compare only between sites with like neighbours, and to about 0.03 electron. A positive imbalance makes Vzz more positive, but uneven p orbitals, which aren't counted, often outweigh it.", "The remaining notes are on the crystal's structure and ground state.", "The magnetic order is undecided, since the lowest states are too close to rank with confidence.", "The gap depends on the order: in r²SCAN+U and on the same k-points, another state, with opposed spins and no net moment, has a gap of 0.20 eV.", "The electrons with a U may settle in several states, and this is the lowest that a search found in this cell."]}, "run_times": {"this_property": ["r²SCAN+U single point with electric field gradients, 2 runs (20 atoms, spin-polarised): 52 s (224 k-points) and 3.3 min (450 k-points) on 16 vCPUs.", "r²SCAN+U single point (20 atoms, 256 k-points, spin-polarised): 2.7 min on 16 vCPUs (Intel Xeon).", "Together these used 1.8 vCPU-hours."]}}